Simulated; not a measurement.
{"formula": "SrSn(AsO4)2", "space_group": "C2/m", "property": "large polarons", "method": {"name": "r²SCAN, by Fröhlich's model and Feynman's solution of it, from the band masses, the Born charges and the vibrations at Γ", "program": "dft", "known_error": "In our tests on six simple semiconductors and halides, the electrons' coupling lay within 20% of the value that follows from measurements in five (listed by Devreese, arXiv:cond-mat/0004497) and was half of it in CuCl (whose measured phonon we took from memory), and holes, edges of d or f bands and compounds of Pb, Bi or Po weren't tested."}, "notes": ["The values leave out spin–orbit coupling.", "The remaining notes are on the crystal's structure and ground state.", "The gap in r²SCAN is typically 20 to 30% too narrow, by our tests."], "caution": "Some of these results are doubtful; see the notes after them.", "structure": {"cell": {"a": 8.182, "b": 5.52, "c": 7.607, "beta": 93.35}, "sites": [["Sr", "2a", 0, 0, 0], ["Sn", "2c", 0, 0, 0.5], ["As", "4i", 0.3707, 0, 0.7181], ["O", "4i", 0.2455, 0, 0.5344], ["O", "4i", 0.2979, 0, 0.916], ["O", "8j", 0.0098, 0.2471, 0.296]], "relaxed_in": "r²SCAN", "starting_structure": "a calculated one, made by putting other elements into a structure from the Materials Project or the Crystallography Open Database and relaxing it with the learned potential PET-OMat"}, "values": {"electron_frohlich_coupling": null, "electron_polaron_binding_meV": null, "electron_polaron_mass_m_e": null, "hole_frohlich_coupling": null, "hole_polaron_binding_meV": null, "hole_polaron_mass_m_e": null, "mean_longitudinal_polar_phonon_meV": null}, "ground_state": {"method": "r²SCAN", "program": "dft", "energy_above_hull_meV_per_atom": 15, "magnetic_order": "none"}, "notes_on_the_results": {"notes": ["A vibration at Γ is imaginary, at 33i cm⁻¹, so the crystal would distort. That vibration's kinetic energy is 56% Sr and 38% O. The model can't be solved with that vibration. ε∞, which doesn't depend on the vibrations, is 3.06."]}, "run_times": {"this_property": ["r²SCAN DFPT Γ-point phonons, permittivity and Born charges with their ground state (12 atoms, 63 k-points, further k-points of its own for the field's response): 24 s on 16 vCPUs (AMD EPYC).", "r²SCAN single point with band energies, 2 runs (12 atoms, 63 k-points, bands at 105 k-points): 8 to 10 s each on 16 vCPUs (AMD EPYC).", "r²SCAN single point with band energies, 3 runs (12 atoms, 63 k-points): from 9 s (bands at 25 k-points) to 11 s (bands at 15 k-points) on 4 vCPUs (AMD EPYC), summing to 30 s.", "Together these used 13 vCPU-minutes."]}}